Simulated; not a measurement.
{"formula": "BaMg9Pt2", "space_group": "I4_1/amd", "property": "Bader charges", "method": {"name": "r²SCAN, with Bader's analysis of the density", "program": "our DFT code", "known_error": "In our tests on over 100 crystals, our DFT code's and VASP's mean charges of an element differed by 0.01 e in the median, and by about 0.3 e at most, in perchlorates, where our DFT code's match a calculation with all the electrons."}, "notes": ["Sites are numbered by element in the order of the structure's list, and are given only where an element's atoms differ by 0.05 e or more.", "A Bader charge is not an oxidation state: in a salt it's usually smaller, and in an alloy it also counts how the atoms share the space.", "Our own script averages the atoms' charges, and gives any maximum of the density on a bond between two like atoms of a non-metal or metalloid to those atoms.", "Electrons between the atoms, as in an electride, count as an atom's unless the density has a maximum there.", "The values leave out spin–orbit coupling."], "values": {"mean_charges_e": {"Ba": 1.09, "Mg": 0.98, "Pt": -4.96}, "charges_of_unlike_sites_e": {"Mg1": 1.39, "Mg2": 0.93}, "mean_basin_volumes_Å3": {"Ba": 31.0, "Mg": 13.0, "Pt": 60.2}}, "structure": {"origin_choice": 2, "cell": {"a": 11.749, "c": 7.767}, "sites": [["Ba", "4a", 0, 0.75, 0.125], ["Mg", "4b", 0, 0.25, 0.375], ["Mg", "32i", 0.1237, 0.0507, 0.2012], ["Pt", "8d", 0, 0, 0.5]], "relaxed_in": "r²SCAN", "starting_structure": "a calculated one from the Alexandria database"}, "ground_state": {"method": "r²SCAN", "program": "our DFT code", "energy_above_hull_meV_per_atom": 23, "magnetic_order": "none"}, "run_times": {"this_property": ["Our DFT code, r²SCAN single point with Bader charges (24 atoms, 180 k-points): 35 s on 16 vCPUs (Intel Xeon)."]}}